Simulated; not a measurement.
{"formula": "C14H14CuN4O8", "space_group": "P-1", "property": "relaxed structure and formation energy", "method": {"name": "r²SCAN+rVV10", "program": "dft", "known_error": "On molecular and organic crystals with hydrogen in our tests, none with a Hubbard U, it put 14 formation energies 0.1 eV per atom below their measured enthalpies, and made volumes 5% too small, on average. Its competing phases and elements may have used one too. Put on one zero, their energies agreed within 0.13 meV per atom in nine of ten, but about one magnetic run in fifty ended in another state."}, "notes": ["The hull is built from a list of measured and predicted phases of these elements, in the same method. Most of those were relaxed by a learned potential and then loosely by DFT, which in a few left the potential's cell as it was.", "In our tests the cohesive energies of 22 transition metals missed by 0.4 eV per atom on average, and a compound carries its elements' errors in proportion.", "The formation energy leaves out zero-point energy, which matters with so much hydrogen.", "An organic compound can lie far above the hull and still keep, since its bonds change only over high barriers.", "The groups are judged by their atoms' distances, and leave out bonds to metals.", "A label such as C1 counts that element's sites, in the structure's order.", "The formation energy is relative to fcc Cu, graphite, O₂ molecules, N₂ molecules and H₂ molecules.", "Our list of phases has no other structure of this formula, so none was compared.", "r²SCAN binds monovalent Cu in oxides too weakly against divalent Cu and the metal, by about 0.1 eV for each Cu atom in our test against measurement. So it makes Cu₂O unstable against CuO and Cu, though the real one is stable.", "Without a U, the gap in r²SCAN+rVV10 of a compound with moments on an open d shell can be several times too narrow.", "r²SCAN+rVV10 can choose the wrong magnetic order, or give one to a crystal that really has none."], "caution": "Some of these results are doubtful; see the notes after them.", "values": {"formation_energy_eV_per_atom": -0.423, "energy_above_hull_meV_per_atom": 216, "cohesive_energy_eV_per_atom": 4.98, "band_gap_eV": 1.81, "gap_is_direct": false, "least_direct_gap_eV": 2.6, "density_g_per_cm3": 1.99, "volume_Å3_per_atom": 8.75, "magnetic_order": "ferromagnetic", "kind_of_order_is_decided_in_this_method": false, "net_moment_μB_per_formula_unit": 1.0, "covalent_groups_of_non_metals_per_formula_unit": {"C7H7N2O4": 2}, "dimensions_of_bonding": 1, "is_polar": false, "nearest_neighbours_Å": {"C–H": 1.08, "C–O": 1.23, "C–N": 1.33, "Cu–O": 1.93}, "neighbours": {"Cu": "4 O (2 at 1.93 and 2 at 1.94 Å) [CuO₄ square]", "C1 and C2": "2 O at 1.23 to 1.28 Å (126 to 127° apart) and 1 C at 1.52 to 1.53 Å", "C3": "1 H at 1.08 Å and 2 N at 1.33 and 1.34 Å (N–C–N 108°)", "C4 and C5": "2 H at 1.09 Å (108 to 109° apart), 1 N at 1.45 to 1.46 Å and 1 C at 1.52 to 1.53 Å (N–C–C 112 to 115°)", "C6 and C7": "1 H at 1.08 Å, 1 C at 1.36 Å and 1 N at 1.38 Å (C–C–N 107°)", "O1 and O2": "1 C at 1.23 Å", "O3 and O4": "1 C at 1.28 Å and 1 Cu at 1.93 to 1.94 Å (C–O–Cu 116 to 119°)", "N1 and N2": "3 C at 1.33 to 1.46 Å", "H1, H2, H3, H4, H5, H6 and H7": "1 C at 1.08 to 1.09 Å"}, "lowest_mixture_of_other_formulas": [{"formula": "NH4HCO3", "space_group": "Pccn", "share_of_atoms": 0.61, "formation_energy_eV_per_atom": -0.965, "structure_is_from": "the Materials Project"}, {"formula": "C", "share_of_atoms": 0.274}, {"formula": "NH4CH2O2N", "space_group": "Ibam", "share_of_atoms": 0.067, "formation_energy_eV_per_atom": -0.731, "structure_is_from": "the Materials Project"}, {"formula": "N2", "space_group": "P4_2/mnm", "share_of_atoms": 0.024, "formation_energy_eV_per_atom": -0.047, "structure_is_from": "the Materials Project"}, {"formula": "Cu", "share_of_atoms": 0.024}], "energy_above_that_mixture_meV_per_atom": 216}, "measured": ["Measured at 130 K: a = 7.167 Å, b = 7.571 Å, c = 8.482 Å, α = 109.94°, β = 94.92° and γ = 116.16° (Abrahams et al., CrystEngComm, 2013; COD 7238853). The relaxed volume is 3.7% smaller. In the measured cell, the relaxed fractional coordinates put every atom but H within 0.10 Å of its measured place, and every H within 0.21 Å. A measured place of H is often rough, above all where it was found with X-rays, which hardly see H and put it too near the atom that it is bonded to.", "Measured: volume 9.10 Å³/atom (130 K, diffraction)."], "structure": {"cell": {"a": 7.119, "b": 7.544, "c": 8.437, "alpha": 111.13, "beta": 95.04, "gamma": 116.99}, "sites": [["Cu", "1a", 0, 0, 0], ["C", "2i", 0.1849, 0.8197, 0.7666], ["C", "2i", 0.2164, 0.4227, 0.0155], ["C", "2i", 0.3048, 0.7124, 0.4204], ["C", "2i", 0.3371, 0.7294, 0.7257], ["C", "2i", 0.3635, 0.6757, 0.1307], ["C", "2i", 0.3641, 0.2278, 0.5948], ["C", "2i", 0.379, 0.2211, 0.4337], ["O", "2i", 0.0568, 0.8036, 0.6467], ["O", "2i", 0.0992, 0.3519, 0.8645], ["O", "2i", 0.2035, 0.9032, 0.9333], ["O", "2i", 0.2333, 0.3069, 0.089], ["N", "2i", 0.4143, 0.7421, 0.5734], ["N", "2i", 0.4381, 0.7326, 0.3175], ["H", "2i", 0.1402, 0.6817, 0.3858], ["H", "2i", 0.2316, 0.2056, 0.6537], ["H", "2i", 0.2697, 0.752, 0.1141], ["H", "2i", 0.2466, 0.5554, 0.7018], ["H", "2i", 0.2617, 0.1972, 0.3269], ["H", "2i", 0.4834, 0.8209, 0.8402], ["H", "2i", 0.5082, 0.74, 0.0854]], "relaxed_in": "r²SCAN+rVV10", "before_relaxation": {"source": "a measured one from the Crystallography Open Database", "space_group": "P-1", "cell": {"a": 7.167, "b": 7.571, "c": 8.482, "alpha": 109.94, "beta": 94.92, "gamma": 116.16}, "sites": [["Cu", "1a", 0, 0, 0], ["C", "2i", 0.1904, 0.828, 0.7673], ["C", "2i", 0.2122, 0.4156, 0.0192], ["C", "2i", 0.303, 0.7085, 0.4208], ["C", "2i", 0.3421, 0.739, 0.7281], ["C", "2i", 0.3518, 0.6637, 0.128], ["C", "2i", 0.3735, 0.2389, 0.6021], ["C", "2i", 0.3844, 0.2262, 0.44], ["O", "2i", 0.0617, 0.8087, 0.6488], ["O", "2i", 0.1068, 0.352, 0.8702], ["O", "2i", 0.2111, 0.9136, 0.9317], ["O", "2i", 0.225, 0.3026, 0.097], ["N", "2i", 0.4132, 0.7432, 0.5735], ["N", "2i", 0.4287, 0.7208, 0.3141], ["H", "2i", 0.1583, 0.6797, 0.393], ["H", "2i", 0.254, 0.2233, 0.6485], ["H", "2i", 0.2652, 0.7323, 0.1145], ["H", "2i", 0.2685, 0.5869, 0.7144], ["H", "2i", 0.273, 0.2007, 0.3513], ["H", "2i", 0.4715, 0.8236, 0.8301], ["H", "2i", 0.4779, 0.7218, 0.0829]]}}, "notes_on_the_results": {"notes": ["DFT reaches this structure both by itself and after a learned potential has taken the relaxation's first steps. No distortion of lower symmetry was looked for, except any that an order of spins or orbitals brings, so the crystal may be unstable against one.", "Another state ties with parallel spins, which are shown by convention.", "The strongest bonds, judged by their lengths, form chains, and the shortest contact between those is O–H at 2.26 Å. Between atoms other than H it is C–O at 3.02 Å.", "The magnetic order is undecided, since the lowest states are too close to rank with confidence. The spins lie 7.1 Å or more apart and hardly couple, so they would be paramagnetic at all but the lowest temperatures.", "The gap depends on the order: in r²SCAN+rVV10 and on the same k-points, another state, with opposed spins and no net moment, has a gap that is 0.07 eV wider.", "The band gap runs from the top of the valence bands at the zone-boundary point k = (0, 0, 0.5) in the majority spin to the bottom of the conduction bands at a point near k = (0.19, 0.48, −0.27) in the other. The least direct gap within one spin lies at a point near k = (0.14, −0.3, 0.37). Here k is in the reciprocal axes of the conventional cell."]}, "run_times": {"relaxation_and_ground_state": ["The learned potential PET-MAD, first guess at the structure, which DFT may not use (41 atoms): 19 s on 4 vCPUs (Intel Xeon).", "r²SCAN+rVV10 single point, 14 runs: from 7 s (41 atoms, 3×3×3 k-mesh, light settings) to 21 s (82 atoms, 12 k-points, spin-polarised, light settings) on 16 vCPUs, summing to 3.1 min.", "r²SCAN+rVV10 relaxation, 6 runs (spin-polarised): from 18 s (41 atoms, 36 k-points, 2 steps) to 59 s (41 atoms, 36 k-points, 14 steps) on 16 vCPUs (AMD EPYC), summing to 3.7 min.", "r²SCAN+rVV10 single point with band energies, 2 runs (41 atoms, 120 k-points, spin-polarised): 42 s (bands at 125 k-points) and 42 s (bands at 52 k-points) on 16 vCPUs (AMD EPYC).", "Together these used 2.2 vCPU-hours."]}}